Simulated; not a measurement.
{"formula": "Ag2InBSe4", "space_group": "I-4", "property": "Seebeck coefficient against doping and temperature", "of": {"carriers": "electrons"}, "method": {"name": "Boltzmann equation at a constant relaxation time, on r²SCAN's bands with spin–orbit coupling", "program": "The DFT code and BoltzTraP2 26.3.1", "known_error": "In our tests on 18 doped crystals with gaps under 1 eV in r²SCAN, it missed 76 measured coefficients by 24 μV/K in the median, and nine in ten by under 100."}, "notes": ["BoltzTraP2 interpolated the bands from 459 k-points that symmetry leaves distinct, and misses further points near the edges by about 2 meV.", "Each mass is that of one parabolic band with as many electrons and the same conductivity or Seebeck coefficient. Those are of the electrons alone, and count the undoped crystal's own among them.", "The values without an axis are for grains of all orientations side by side.", "While one sign of carrier conducts, the coefficient depends on how the relaxation time changes with energy, and not on its length. The second set of values has scattering in proportion to the density of states, which in doped crystals missed measurements by more, nearly always falling short, and sometimes had the wrong sign.", "The highest power factor is sought among the dopings of 10¹⁷ to 10²¹ per cm³ that give the coefficient the carriers' own sign, and leave the Fermi level within 0.5 eV of the gap.", "Doping only moves the Fermi level in the static crystal's bands, which is crude at 10²¹ per cm³. Phonon drag and polarons are left out, and whether the crystal can be so doped or so heated isn't calculated.", "The remaining notes are on the crystal's structure and ground state.", "r²SCAN puts Cu's and Ag's filled d levels too high, so such a compound's gap is typically 0.6 to 1.1 eV too narrow, and can close."], "caution": "Some of these results are doubtful; see the notes after them.", "structure": {"cell": {"a": 5.929, "c": 10.691}, "sites": [["Ag", "2a", 0, 0, 0], ["Ag", "2c", 0, 0.5, 0.25], ["In", "2b", 0, 0, 0.5], ["B", "2d", 0, 0.5, 0.75], ["Se", "8g", 0.2073, 0.2938, 0.8573]], "relaxed_in": "r²SCAN", "starting_structure": "a calculated one, made by putting other elements into a structure from the Materials Project or the Crystallography Open Database and relaxing it with the learned potential PET-OMat"}, "values": {"net_doping_per_cm3": [1e+18, 1e+19, 1e+20, 1e+21], "seebeck_coefficient_microvolt_per_K": {"300 K": [-224, -78, -22, null], "600 K": [-315, -141, -45, null], "900 K": [-367, -189, -68, null]}, "seebeck_coefficient_with_scattering_by_density_of_states_microvolt_per_K": {"300 K": [-173, -42, -1, null], "600 K": [-255, -87, -4, null], "900 K": [-305, -126, -10, null]}, "seebeck_coefficient_by_axis_microvolt_per_K": {"a": {"300 K": [-224, -78, -22, null], "600 K": [-315, -141, -45, null], "900 K": [-366, -190, -68, null]}, "c": {"300 K": [-224, -77, -22, null], "600 K": [-315, -140, -45, null], "900 K": [-369, -189, -68, null]}}, "conductivity_over_relaxation_time_1e18_per_ohm_m_s": {"300 K": [0.22, 1.9, 12, null], "600 K": [0.2, 1.8, 12, null], "900 K": [0.18, 1.7, 11, null]}, "conductivity_over_relaxation_time_by_axis_1e18_per_ohm_m_s": {"a": {"300 K": [0.22, 1.9, 12, null], "600 K": [0.2, 1.8, 12, null], "900 K": [0.18, 1.7, 11, null]}, "c": {"300 K": [0.22, 2.0, 12, null], "600 K": [0.2, 1.8, 12, null], "900 K": [0.19, 1.7, 12, null]}}, "undoped_seebeck_coefficient_microvolt_per_K": {"600 K": -576, "900 K": -379}, "undoped_seebeck_coefficient_with_scattering_by_density_of_states_microvolt_per_K": {"600 K": -728, "900 K": -460}, "undoped_seebeck_coefficient_by_axis_microvolt_per_K": {"a": {"600 K": -528, "900 K": -344}, "c": {"600 K": -677, "900 K": -452}}, "undoped_conductivity_over_relaxation_time_1e18_per_ohm_m_s": {"600 K": 0.00086, "900 K": 0.033}, "undoped_conductivity_over_relaxation_time_by_axis_1e18_per_ohm_m_s": {"a": {"600 K": 0.00088, "900 K": 0.034}, "c": {"600 K": 0.00083, "900 K": 0.031}}, "undoped_carriers_of_each_sign_per_cm3": {"600 K": 3800000000000000.0, "900 K": 1.6e+17}, "fermi_level_above_the_conduction_band_bottom_eV": {"300 K": [0.01, 0.13, 0.47, null], "600 K": [-0.05, 0.11, 0.46, null], "900 K": [-0.14, 0.07, 0.44, null]}, "conductivity_mass_in_electron_masses": {"300 K": [0.13, 0.15, 0.23, null], "600 K": [0.14, 0.16, 0.24, null], "900 K": [0.16, 0.17, 0.25, null]}, "seebeck_mass_in_electron_masses": {"300 K": [0.12, 0.12, 0.16, null], "600 K": [0.12, 0.13, 0.16, null], "900 K": [0.13, 0.14, 0.17, null]}, "highest_power_factor_over_relaxation_time_1e10_W_per_m_K2_s": {"300 K": 1.3, "600 K": 3.6, "900 K": 6.4}, "doping_at_that_power_factor_per_cm3": {"300 K": 3e+18, "600 K": 1e+19, "900 K": 2e+19}, "seebeck_coefficient_at_that_power_factor_microvolt_per_K": {"300 K": -136, "600 K": -136, "900 K": -136}, "gap_of_these_bands_eV": 0.93}, "ground_state": {"method": "r²SCAN", "program": "dft", "energy_above_hull_meV_per_atom": 32, "magnetic_order": "none"}, "notes_on_the_results": {"notes": ["The bands have a gap of 0.93 eV, against a gap of 0.94 eV without spin–orbit coupling.", "Within 0.3 eV of their bottom, the conduction bands have minima at Γ (one valley).", "The undoped values hang on the gap, and the coefficient above all on the assumption that electrons and holes have the same relaxation time. At 600 K they hold only for a perfect crystal, since a real one's defects can outnumber so few carriers. At 600 K the coefficient can be tens of μV/K off, since the sums count no state over 18 kT from the Fermi level. At 300 K the gap is too wide for the sums to give them.", "A null Seebeck coefficient at one doping is where the Fermi level would lie over 0.5 eV beyond the gap, which wasn't calculated."]}, "run_times": {"this_property": ["r²SCAN+SOC single point with band energies, 4 runs (8 atoms, 5×5×5 k-mesh): from 17 s (bands at 21 k-points) to 92 s (bands at 267 k-points) on 16 vCPUs (AMD EPYC), summing to 3.1 min.", "BoltzTraP2, band interpolation and Boltzmann transport (8 atoms, 10 bands, 459 irreducible k-points): 14 s on 4 vCPUs (Intel Xeon).", "BoltzTraP2, band interpolation and search for valleys (8 atoms, 10 bands, 459 irreducible k-points): 12 s on 4 vCPUs (Intel Xeon).", "Together these used 52 vCPU-minutes."]}}